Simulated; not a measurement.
{"formula": "Mg3WO6", "space_group": "R-3", "property": "point defect", "of": {"defect": "W on Mg's site"}, "method": {"name": "HSE06 supercell at one k-point, with the atoms held where r²SCAN left them after a search in PBEsol, and corrected for its size", "program": "VASP 6.6.1, with our DFT code for the band gap and the permittivities, and pydefect 0.10.1 for the correction"}, "notes": ["Charges from +4 to −2 were calculated, in a supercell of 80 atoms whose images lie 10.2 Å apart. There, at one mean-value k-point, away from Γ, VASP relaxed 29 defect structures with PBEsol, and then, with r²SCAN, the best at each charge that the defect held. A relaxation stops, often at its first step in the second functional, once it is predicted to gain under 4 meV more in the first or 8 meV in the second, and that gain is counted. One that runs out of steps may have up to 50 meV left. The size correction (after Kumagai and Oba) uses a static permittivity of 15 to 22 by axis.", "Where W has a partly filled d or f shell, its levels are less sure, since its structures and spins come from semilocal functionals, and a hybrid too can misplace such a shell.", "Only the nearest neighbours are listed, so longer bonds may be left out.", "In such a compound of W, HSE06's gap may be too wide as well as too narrow, and the levels' depths err with it.", "The remaining notes are on the crystal's structure and ground state.", "In a wide-gap oxide of Ti, V, Nb, Ta, Mo or W, the gap in r²SCAN is typically 0 to 15% below the measured edge of absorption, by our tests.", "With spin–orbit coupling a gap in r²SCAN is usually too narrow, so it needn't be nearer the real one than the gap without."], "caution": "Some of these results are doubtful; see the notes after them.", "values": {"host_band_gap_eV": 4.81, "stable_charges": null, "transition_levels": [{"charges": "+4/+3", "above_valence_band_eV": 2.66, "below_conduction_band_eV": 2.14}, {"charges": "+3/+2", "above_valence_band_eV": 3.06, "below_conduction_band_eV": 1.75}, {"charges": "+2/+1", "above_valence_band_eV": 3.51, "below_conduction_band_eV": 1.3}, {"charges": "+1/-1", "above_valence_band_eV": null, "below_conduction_band_eV": null}]}, "structure": {"cell": {"a": 8.619, "c": 10.155}, "sites": [["Mg", "18f", 0.0423, 0.2698, 0.2075], ["W", "3a", 0, 0, 0], ["W", "3b", 0, 0, 0.5], ["O", "18f", 0.0211, 0.1862, 0.8859], ["O", "18f", 0.0248, 0.1979, 0.3974]], "relaxed_in": "r²SCAN", "starting_structure": "a calculated one from the Alexandria database"}, "ground_state": {"method": "r²SCAN", "program": "our DFT code", "energy_above_hull_meV_per_atom": 33, "magnetic_order": "none"}, "notes_on_the_results": {"notes": ["VASP then ran HSE06 on seven of the defect's structures and on the perfect cell, with the atoms held. Those are the states that were stable in r²SCAN or might become so, with any other spin that lay lowest in PBEsol but that neither of the two could hold, and the hybrid hasn't tested any other charge. The valence-band top is the perfect cell's highest level, moved by r²SCAN's step from its k-point to the true top, and the gap of 4.8 eV is HSE06's by our DFT code. These values leave out spin–orbit coupling, which narrows the ground state's gap by 0.10 eV.", "At a charge of 0 it was run only without spin, between two states that have spin. So a lower state there may have been missed, and the level that skips it isn't settled.", "As the Fermi level rises through the gap, the defect's charge seems to go from +4 to +3, then +2, then +1, then −1. (+4/+3) lies 2.66 eV above the valence-band top and 2.14 eV below the conduction-band bottom. (+3/+2) lies 3.06 eV above the valence-band top and 1.75 eV below the conduction-band bottom. (+2/+1) lies 3.51 eV above the valence-band top and 1.30 eV below the conduction-band bottom. (+1/−1) isn't settled, and came out 4.19 eV above the valence-band top and 0.62 eV below the conduction-band bottom. It takes more than one electron at once, but there the charge 0 lies 0.04 eV higher, so near that a negative U isn't shown.", "Counting from the valence-band top, the study from r²SCAN's energies, in the same gap, has (+4/+3) at 2.78 eV; (+3/+2) at 3.08 eV; (+2/+1) at 3.58 eV; (+1/0) at 4.11 eV; (0/−1) at 4.20 eV; (−1/−2) at 4.78 eV.", "At a charge of +4, it has 6 O at 1.82 to 2.02 Å, where Mg had 6 O at 2.01 to 2.22 Å. At a charge of +3, with one unpaired electron and 81% of the atoms' spin on one W, it has 6 O at 1.83 to 2.10 Å, where Mg had 6 O at 2.01 to 2.22 Å. At a charge of +2, it has 6 O at 1.89 to 2.21 Å, where Mg had 6 O at 2.01 to 2.22 Å, and lies 0.3 Å off the site. At a charge of +1, with one unpaired electron and 71% of the atoms' spin on one W, it has 6 O at 1.97 to 2.20 Å, where Mg had 6 O at 2.01 to 2.22 Å, and lies 0.3 Å off the site. At a charge of −1, with one unpaired electron and 64% of the atoms' spin on two W, it has 6 O at 1.95 to 2.19 Å, where Mg had 6 O at 2.01 to 2.22 Å, and lies 0.3 Å off the site.", "At a charge of −1, HSE06 leaves a force of 1.0 eV/Å, net of any in the perfect cell, on an atom, so that state might gain up to some tenths of an eV by relaxing.", "In r²SCAN another spin lay about as low at a charge of 0. The hybrid may not have been run with that spin, so such a charge may be more stable than it seems here."], "on_the_method": {"known_error": "This sort of defect wasn't checked systematically, but donors' levels deeper than 0.1 eV were 0.3 eV from measured ones on average, and anion vacancies' 0.5 eV."}}, "run_times": {"this_property": ["Our DFT code, r²SCAN single point (20 atoms, 54 k-points): 12 s on 4 vCPUs (AMD EPYC).", "Our DFT code, HSE06 single point with band energies (20 atoms, 3×3×3 k-mesh, bands at 5 k-points): 60 s on 16 vCPUs (AMD EPYC).", "Our DFT code, r²SCAN single point with band energies (20 atoms, 108 k-points, bands at 4 k-points): 12 s on 4 vCPUs (AMD EPYC).", "Our DFT code, r²SCAN DFPT Γ-point phonons, permittivity and Born charges with their ground state (20 atoms, 54 k-points, further k-points of its own for the field's response): 34 s on 16 vCPUs (AMD EPYC).", "pydefect, finite-size charge corrections, 36 runs: 2 to 3 s each on 4 vCPUs, summing to 77 s.", "Its runs, timed or not, include those on the perfect crystal, and the semilocal search for the defect's structures."]}}